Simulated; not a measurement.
{"material": "amorphous As₆Se₉₄", "family": "selector and phase-change alloys", "design": {"base": "Se", "second": "As", "second_percent": 6, "third": null, "third_percent": 0, "fourth": null, "fourth_percent": 0}, "nominal_atomic_percent": {"As": 6.0, "Se": 94.0}, "method": "One cell of this glass, which learned potentials quenched from the melt and DFT then relaxed. One cell's values scatter about the glass's. The melts were cooled under a load, which was chosen to bring six trial glasses near their measured densities. So fast a quench leaves more disorder than a real glass has, and the composition may really crystallise or unmix. VASP then calculated the cells in r²SCAN+rVV10 at one k-point, without spin. A learned potential proposes how the ions follow a strain or a field, and directions in which it slides are pinned. That can leave one cell's modulus a fifth too high. The moduli are Voigt's averages, an upper bound. Neighbours are counted within 0.4 Å of the sum of their covalent radii but not across four-membered rings, and their means are over the atoms. The mean bond length averages each kind of bond's median. The formation energy is from the elements' crystals and molecules, with no correction. The electrons' responses are plain r²SCAN's. The spectrum is of independent electrons on a finer mesh, with the empty bands raised by HSE06's shift. Tauc's line is fitted where α is 100,000 to 400,000 per cm. The index is at 1550 nm, from that spectrum alone. The index leaves out the defects' absorption, below the Tauc gap or under 0.25 eV in r²SCAN. A nearly gapless cell's index can be a fifth from the others'.", "check_against_measurements": {"summary": "Against measurements on chalcogenide films and glasses, this method's mean error, and its root-mean-square error in a change, were: density 3% low and 4% (32 cases, and 1 with no value); Young's modulus 14% low and 20% (32 cases); index 7% high and 11% (18 cases); dielectric constant κ 4% high and 24% (8 cases, and 2 with no value); Tauc gap 22% low and 29% (27 cases). Over amorphous materials of all sorts, they were 1% high and 2% for 50 bond lengths, and 1% high and 13% for 53 coordination numbers. Between like materials the Tauc gap did no better than predicting no change. There were too few cases to judge dielectric constant κ. No formation energy or thermal conductivity was compared.", "properties": {"density": {"bar": "met", "least_change_taken_as_resolved": "10%"}, "Young's modulus": {"bar": "missed, with an error in a change of 20%, against a bar of 13% and 44% for predicting no change", "least_change_taken_as_resolved": "22%"}, "refractive index": {"bar": "missed, with an error in a change of 11%, against a bar of 3.5% and 22% for predicting no change", "least_change_taken_as_resolved": "13%"}, "mean bond length": {"bar": "missed, with an error in a change of 2.7% among films, against a bar of 2% and 22% for predicting no change", "least_change_taken_as_resolved": "4%"}, "mean coordination number": {"bar": "missed, with an error in a change of 13% (15% among films), against a bar of 10% and 69% for predicting no change", "least_change_taken_as_resolved": "17%"}}, "failed": {"Tauc gap, between like materials": "an error in a change of 29%, against a bar of 9% and 24% for predicting no change"}}, "atoms_in_the_cell": {"As": 6, "Se": 94}, "density_g_per_cm3": 4.195, "youngs_modulus_gpa": 10.005, "mean_coordination": 2.06, "mean_bond_length_angstrom": 2.365, "formation_energy_ev_per_atom": 0.075, "static_dielectric_constant": 9.321, "refractive_index": 2.686, "tauc_gap_ev": 1.517, "bulk_modulus_gpa": 9.733, "shear_modulus_gpa": 3.765, "electronic_dielectric_constant": 7.694, "hse06_gap_between_levels_at_gamma_ev": 0.759, "failures": [], "structure_from_the_learned_potential": {"cubic_cell_side_angstrom": 14.601, "positions_angstrom": {"As": [[12.886, 7.765, 12.737], [10.539, 11.596, 9.479], [10.44, 5.453, 13.909], [2.984, 3.674, 9.851], [11.51, 3.075, 11.193], [1.202, 3.441, 2.892]], "Se": [[2.784, 12.804, 9.313], [1.198, 10.34, 4.683], [8.075, 12.601, 2.111], [7.427, 8.114, 10.429], [13.346, 1.839, 5.089], [0.063, 14.59, 10.967], [2.556, 1.783, 1.774], [3.799, 10.164, 11.475], [6.486, 2.336, 10.591], [13.453, 14.101, 4.979], [12.723, 14.196, 9.74], [3.571, 1.228, 7.626], [3.164, 4.716, 12.832], [1.38, 3.759, 11.639], [11.018, 2.078, 0.828], [13.018, 13.81, 14.249], [5.299, 1.321, 4.314], [13.124, 10.903, 1.588], [4.578, 2.69, 2.556], [3.734, 11.658, 0.23], [0.581, 7.796, 2.396], [12.049, 7.568, 3.589], [10.151, 4.666, 6.846], [9.638, 9.909, 7.992], [10.899, 4.345, 4.66], [14.269, 11.951, 7.705], [2.749, 13.518, 3.405], [6.569, 7.607, 6.168], [12.332, 1.591, 8.382], [4.402, 8.118, 5.374], [1.289, 10.358, 7.034], [13.889, 0.954, 12.988], [8.539, 11.921, 10.977], [8.413, 0.036, 5.28], [3.692, 6.228, 4.179], [5.139, 5.729, 8.411], [0.918, 13.262, 2.034], [13.644, 2.407, 2.83], [7.528, 7.585, 14.506], [12.589, 7.884, 7.144], [0.186, 7.431, 6.653], [11.849, 9.144, 5.271], [10.507, 7.478, 12.572], [5.572, 12.919, 14.057], [6.444, 6.578, 1.772], [0.244, 5.301, 5.444], [6.629, 14.159, 1.162], [1.71, 2.586, 8.087], [0.413, 8.733, 9.83], [12.831, 10.117, 12.133], [8.277, 0.857, 10.676], [9.597, 8.081, 9.438], [4.407, 12.607, 7.647], [9.811, 9.302, 1.959], [3.739, 13.304, 11.394], [8.866, 1.278, 7.315], [0.41, 9.619, 0.964], [8.421, 1.488, 3.503], [7.52, 3.399, 0.184], [6.644, 5.916, 10.213], [3.562, 7.942, 14.316], [0.571, 9.972, 11.817], [8.757, 4.264, 12.609], [7.891, 11.01, 5.38], [5.22, 8.809, 12.845], [7.286, 13.448, 9.821], [5.22, 1.896, 12.543], [5.095, 2.48, 6.361], [13.673, 6.894, 10.562], [3.206, 0.986, 11.771], [10.445, 13.188, 7.838], [11.432, 9.91, 0.294], [6.493, 11.906, 3.77], [2.983, 6.015, 9.296], [3.204, 11.231, 3.941], [8.043, 8.729, 4.754], [13.891, 6.088, 1.394], [0.556, 13.783, 6.582], [12.444, 4.381, 13.065], [9.957, 4.592, 10.321], [9.915, 1.137, 13.57], [2.513, 4.926, 5.778], [13.326, 3.323, 9.556], [10.78, 13.524, 13.552], [7.893, 9.768, 0.67], [8.124, 3.449, 6.89], [10.124, 6.188, 3.442], [0.899, 4.521, 0.778], [1.839, 12.94, 14.422], [10.537, 0.711, 2.613], [5.592, 10.623, 8.309], [5.731, 4.859, 0.366], [2.116, 6.886, 12.888], [3.97, 9.293, 9.293]]}}, "structure_relaxed_by_dft": {"cubic_cell_side_angstrom": 14.607, "positions_angstrom": {"As": [[12.923, 8.107, 12.919], [10.46, 11.529, 9.679], [10.428, 6.04, 13.813], [2.91, 3.888, 9.671], [11.63, 3.092, 11.632], [1.246, 3.219, 2.812]], "Se": [[2.575, 12.774, 9.294], [1.15, 10.124, 4.597], [8.036, 12.425, 1.904], [7.564, 8.063, 10.212], [13.194, 1.756, 4.957], [14.554, 14.466, 11.537], [2.803, 1.689, 1.731], [4.018, 10.267, 11.376], [6.334, 2.333, 10.416], [13.145, 14.06, 5.181], [12.771, 13.882, 10.208], [3.222, 1.24, 7.67], [3.119, 4.986, 12.728], [1.378, 3.952, 11.554], [10.784, 2.53, 0.945], [12.266, 14.034, 14.45], [5.272, 0.989, 4.537], [13.225, 10.859, 1.662], [4.737, 2.489, 2.785], [3.773, 11.622, 0.031], [0.665, 7.702, 2.44], [12.056, 7.725, 3.615], [10.288, 4.513, 6.503], [9.599, 10.094, 7.944], [10.875, 4.324, 4.251], [14.204, 11.758, 7.602], [2.688, 13.372, 3.407], [6.809, 7.763, 6.337], [11.999, 1.233, 8.958], [4.695, 8.283, 5.445], [1.254, 10.223, 6.929], [13.706, 0.999, 13.481], [8.421, 11.907, 11.094], [8.849, 14.492, 5.374], [4.124, 6.492, 4.037], [5.208, 5.759, 8.253], [0.917, 13.188, 1.957], [13.752, 2.06, 2.686], [7.759, 7.505, 14.293], [12.645, 6.767, 7.175], [0.347, 6.594, 7.291], [12.045, 8.584, 5.785], [10.635, 7.854, 12.249], [5.533, 13.009, 13.893], [6.964, 6.221, 1.526], [0.731, 5.427, 5.198], [6.554, 14.072, 1.112], [1.609, 2.955, 7.847], [0.271, 8.88, 9.835], [13.027, 10.426, 12.231], [8.096, 0.845, 10.696], [9.575, 7.977, 8.896], [4.109, 12.765, 7.543], [9.668, 9.449, 2.036], [3.596, 13.446, 11.302], [8.852, 1.292, 7.413], [0.362, 9.442, 0.902], [8.32, 1.268, 3.61], [7.052, 2.547, 0.589], [6.711, 5.909, 10.067], [3.98, 7.966, 14.243], [0.696, 10.309, 11.67], [8.791, 4.785, 12.467], [7.949, 11.156, 5.352], [5.498, 8.907, 12.611], [7.128, 13.378, 9.899], [4.98, 2.015, 12.341], [5.082, 2.149, 6.561], [14.111, 7.009, 11.06], [2.946, 1.104, 11.608], [10.551, 13.227, 8.105], [11.323, 10.256, 0.435], [6.522, 11.767, 3.638], [3.092, 6.246, 9.155], [3.138, 11.071, 3.854], [8.304, 8.855, 4.892], [13.956, 5.896, 1.657], [0.351, 13.78, 6.739], [12.432, 4.732, 13.265], [9.99, 4.45, 10.501], [9.324, 1.849, 13.761], [3.005, 4.964, 5.433], [13.234, 3.043, 9.827], [10.274, 14.195, 13.291], [7.845, 9.729, 0.573], [8.207, 3.4, 6.724], [10.157, 6.345, 3.298], [0.97, 4.455, 0.774], [1.86, 12.924, 14.348], [10.422, 0.845, 2.477], [5.483, 10.836, 8.087], [6.031, 4.566, 0.13], [2.213, 7.224, 12.967], [4.01, 9.421, 9.165]]}}, "run_times": ["melt and quench on a learned NEP in LAMMPS, and an anneal on PET-MAD-S 1.6, 6 runs (100 atoms): 1,048 to 1,594 s each on 4 vCPUs (AMD EPYC).", "r²SCAN+rVV10 relaxation in VASP, 6 runs (100 atoms): 586 to 2,111 s each on 16 vCPUs (AMD EPYC, Intel Xeon).", "r²SCAN response to a field in VASP, 4 runs (100 atoms): 2,051 to 4,631 s each on 16 vCPUs (AMD EPYC).", "r²SCAN+rVV10 force constants in VASP, 4 runs (100 atoms): 501 to 1,090 s each on 16 vCPUs (AMD EPYC, Intel Xeon).", "r²SCAN+rVV10 elastic constants in VASP, 6 runs (100 atoms): 676 to 1,736 s each on 16 vCPUs (AMD EPYC, Intel Xeon).", "HSE06 levels in VASP, 4 runs (100 atoms): 223 to 815 s each on 16 vCPUs (AMD EPYC).", "r²SCAN optical spectrum in VASP, 4 runs (100 atoms): 659 to 745 s each on 16 vCPUs (AMD EPYC)."]}